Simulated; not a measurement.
{"material": "TaN on InP(110)", "family": "semiconductors under one contact", "design": {"semiconductor": "InP", "face": "(110)", "contact": "TaN"}, "name": "TaN on InP(110)", "semiconductor": "InP", "semiconductor_face": "(110)", "contact": "TaN", "contact_structure": "rock salt", "contact_space_group": "Fm-3m", "spin": "none, so any magnetic order is left out", "terminating_element": null, "segregated_element": null, "method": "Periodic cells of alternating semiconductor and contact, each with two interfaces and its own orientation of the contact, which takes the strain. The learned potential PET-MAD chose each cell's endings and arrangement. Our DFT code then relaxed all but the semiconductor's middle in r²SCAN (PAW, 480 eV). A barrier joins r²SCAN's Fermi level to the bulk's HSE06 band edges through the electrostatic potential in that middle, with spin–orbit coupling in the valence edge. It and the interface energy are means of the cell's two interfaces. The interface energy is against the bulk semiconductor and a bulk supercell of the strained contact that is free to distort, at the chemical potentials given, which are in the middle of any range that is left free, and against the pure element for any added atoms. That supercell has the area in which the cell was searched, and is at least 8 Å thick. The interface energy with no reservoir has each cell at the potentials that favour it least, of those that the two crystals allow. A relaxation has settled once its forces are under 0.12 eV/Å and the next step promises under 0.03 eV, or once they are under 0.35 eV/Å and two steps have gained under 0.03 eV.", "check_against_measurements": {"summary": "The calculated electron barriers were compared with 84 published values, for cleanly laid metals and a few silicides on 16 semiconductors, and their difference between two semiconductors under one contact was 0.42 eV off (root mean square), or 0.38 eV without two partly finished cases. Diamond, SiC, GaN and ZnO were then set aside, as their barriers had been 0.6 to 1.2 eV off in separate checks of changing the contact, and on the other eleven it was 0.30 eV off, against 0.58 eV for predicting none, with barriers that were 0.16 eV too low on average, and nearly 0.4 eV on ZnS, ZnTe and CdTe. The difference between two contacts on one III–V crystal was worse than predicting none, and so was that between two nitrides or other such compounds on Si or Ge. On Ge, counting a later comparison, six of the seven contacts that were calculated under 0.35 eV measure 0.49 to 0.60. The ordered alloys, InAs, GaSb, AlSb, AlP, BP, BAs, BeTe, CdSe, the polar faces of CdS, compound contacts on any of these but Si and Ge, hole barriers, interface energies and the effect of changing the face are unchecked.", "properties": {"electron barrier": {"bar": "missed, with an error in a change of 0.42 eV, against a bar of 0.40 and 1.50 for predicting no change, once two partly finished cases are counted", "least_change_taken_as_resolved": "0.45 eV"}}, "failed": {"a barrier's change between two contacts on one III–V crystal": "an error in a change of 0.22 eV, against a bar of 0.40 and 0.17 for predicting no change", "a barrier's change between two nitrides or other such compounds on Si or Ge": "an error in a change of 0.36 eV, against a bar of 0.40 and 0.26 for predicting no change"}}, "notes": ["every interface is clean and at 0 K; the search lets the outer 3 to 4 Å of each crystal mix, which for a reactive metal can take up most or all of the contact, as that may be only 11 Å thick", "the search is short and can miss the lowest arrangement, and the barriers have no image lowering or band bending", "the k-mesh is shifted to leave out the zone's centre, so states at a band's very edge aren't sampled; a negative barrier means that the Fermi level lies in the band, and its size is rough", "VASP supplied the band edges' small steps from the k-mesh to the true extrema, and the spin–orbit shift"], "caution": "Some of these results are doubtful; see the notes after them.", "electron_barrier_eV": 0.29, "hole_barrier_eV": 1.05, "hse06_band_gap_eV": 1.34, "interface_energy_J_per_m2": 0.77, "interface_energy_with_no_reservoir_J_per_m2": 1.59, "values_are": "means over the cells", "cells_without_a_result": 0, "barrier_standard_error_eV": 0.18, "barrier_standard_error_is": "from these cells' scatter", "chemical_potentials_against_the_elements_eV": {"In": -0.38, "P": -0.38, "Ta": -0.96, "N": -0.96}, "cells": [{"contact_face": "(111)", "contact_strains_percent": [3.4, -5.1], "area_angstrom2": 98.6, "formula": "In51N72P47Ta62", "electron_barrier_eV": 0.23, "hole_barrier_eV": 1.1, "interface_energy_J_per_m2": 1.28, "rough_electron_barriers_at_the_semiconductors_upper_and_lower_faces_from_the_field_in_its_middle_eV": [0.36, 0.1], "k_mesh": [4, 2, 1], "largest_force_eV_per_angstrom": 0.093, "relaxation_settled": true, "thickest_mixed_layer_angstrom": 0.0, "contact_atoms": 134, "contact_atoms_over_3.6_angstrom_from_the_semiconductors": 97, "structure_from_the_learned_potential": {"lattice_angstrom": [[0.0, 5.904, 0.0], [-16.698, 0.0, 0.0], [3.908, -1.976, 40.703]], "species": ["N", "N", "N", "N", "N", "N", "N", "N", "N", "N", "N", "N", "Ta", "Ta", "Ta", "Ta", "Ta", "Ta", "Ta", "Ta", "Ta", "Ta", "Ta", "N", "N", "N", "N", "N", "N", "N", "N", "N", "N", "N", "N", "Ta", "Ta", "In", "P", "P", "In", "In", "In", "In", "In", "P", "P", "In", "P", "P", "In", "P", "P", "In", "P", "In", "In", "P", "In", "In", "P", "P", "In", "P", "P", "In", "In", "In", "In", "In", "In", "P", "P", "P", "P", "In", "In", "In", "In", "P", "P", "P", "P", "In", "In", "In", "In", "P", "P", "P", "P", "In", "In", "In", "In", "P", "P", "P", "P", "In", "In", "In", "In", "P", "P", "P", "P", "In", "In", "In", "In", "P", "P", "P", "P", "P", "In", "In", "In", "P", "P", "In", "P", "In", "P", "P", "In", "In", "P", "P", "In", "In", "In", "In", "P", "Ta", "N", "N", "N", "N", "N", "N", "N", "N", "N", "N", "N", "N", "Ta", "Ta", "Ta", "Ta", "Ta", "Ta", "Ta", "Ta", "Ta", "Ta", "Ta", "Ta", "N", "N", "N", "N", "N", "N", "N", "N", "N", "N", "N", "N", "Ta", "Ta", "Ta", "Ta", "Ta", "Ta", "Ta", "Ta", "Ta", "Ta", "Ta", "Ta", "N", "N", "N", "N", "N", "N", "N", "N", "N", "N", "N", "N", "Ta", "Ta", "Ta", "Ta", "Ta", "Ta", "Ta", "Ta", "Ta", "Ta", "Ta", "Ta", "N", "N", "N", "N", "N", "N", "N", "N", "N", "N", "N", "N", "Ta", "Ta", "Ta", "Ta", "Ta", "Ta", "Ta", "Ta", "Ta", "Ta", "Ta", "Ta"], "cartesian_positions_angstrom": [[-14.466, 5.196, -17.751], [-3.217, 5.235, -17.707], [-6.317, 3.715, -17.6], [-0.669, 0.773, -17.631], [-3.222, 2.232, -17.723], [-0.634, 3.733, -17.622], [-11.818, 3.646, -17.509], [-11.876, 0.771, -17.504], [-8.818, 2.229, -17.652], [-14.42, 2.181, -17.676], [-6.266, 0.804, -17.528], [-8.792, 5.2, -17.576], [-13.703, 3.723, -16.409], [-5.122, 5.172, -16.475], [-5.095, 2.313, -16.425], [-13.811, 0.675, -16.203], [-2.453, 3.736, -16.356], [-10.752, 5.166, -16.397], [-16.385, 2.226, -16.427], [-2.53, 0.781, -16.187], [-8.147, 0.8, -16.15], [-7.936, 3.686, -16.122], [-11.047, 2.201, -16.088], [-9.823, 3.631, -15.269], [-9.871, 0.777, -15.253], [-1.492, 2.266, -15.295], [-1.544, 5.198, -15.217], [-12.786, 2.189, -15.177], [-15.46, 0.785, -15.102], [-15.373, 3.665, -15.132], [-6.943, 5.21, -15.107], [-4.266, 0.782, -15.112], [-4.178, 3.804, -15.14], [-12.627, 5.14, -15.166], [-6.924, 2.24, -15.005], [-16.465, 5.136, -14.507], [-5.976, 0.728, -14.111], [-14.117, 2.896, -13.355], [-12.446, 4.804, -13.49], [-4.264, 3.788, -13.42], [-10.066, 3.779, -13.069], [-1.614, 3.112, -13.118], [-6.873, 3.592, -12.886], [-16.653, 5.636, -11.66], [-4.034, 5.786, -11.637], [-6.362, 1.226, -11.614], [-10.371, 1.71, -11.498], [-8.579, 5.745, -11.482], [-14.726, 1.544, -11.369], [-1.972, 1.292, -11.368], [-12.512, 0.347, -11.375], [-4.153, 4.354, -9.506], [-12.485, 4.525, -9.442], [-6.26, 2.911, -9.442], [-0.006, 4.442, -9.403], [-2.05, 2.876, -9.354], [-14.589, 3.064, -9.319], [-8.322, 4.431, -9.31], [-10.421, 3.004, -9.31], [-4.179, 5.84, -7.35], [-6.228, 1.464, -7.347], [-14.598, 1.492, -7.314], [0.004, 5.921, -7.296], [-10.437, 1.473, -7.294], [-2.109, 1.438, -7.279], [-12.525, 5.918, -7.281], [-8.329, 0.033, -7.255], [-10.436, 2.952, -5.218], [-6.262, 2.952, -5.218], [-2.087, 2.952, -5.218], [-14.611, 2.952, -5.218], [-12.524, 4.428, -5.218], [-8.349, 4.428, -5.218], [-4.174, 4.428, -5.218], [0.0, 4.428, -5.218], [-8.349, 0.0, -3.131], [-4.174, 0.0, -3.131], [0.0, 0.0, -3.131], [-12.524, 0.0, -3.131], [-10.436, 1.476, -3.131], [-6.262, 1.476, -3.131], [-2.087, 1.476, -3.131], [-14.611, 1.476, -3.131], [-6.262, 2.952, -1.044], [-2.087, 2.952, -1.044], [-14.611, 2.952, -1.044], [-10.436, 2.952, -1.044], [-8.349, 4.428, -1.044], [-4.174, 4.428, -1.044], [0.0, 4.428, -1.044], [-12.524, 4.428, -1.044], [-4.174, 0.0, 1.044], [0.0, 0.0, 1.044], [-12.524, 0.0, 1.044], [-8.349, 0.0, 1.044], [-6.262, 1.476, 1.044], [-2.087, 1.476, 1.044], [-14.611, 1.476, 1.044], [-10.436, 1.476, 1.044], [-2.087, 2.952, 3.131], [-14.611, 2.952, 3.131], [-10.436, 2.952, 3.131], [-6.262, 2.952, 3.131], [-4.174, 4.428, 3.131], [0.0, 4.428, 3.131], [-12.524, 4.428, 3.131], [-8.349, 4.428, 3.131], [0.0, 0.0, 5.218], [-12.524, 0.0, 5.218], [-8.349, 0.0, 5.218], [-4.174, 0.0, 5.218], [-2.087, 1.476, 5.218], [-14.611, 1.476, 5.218], [-10.436, 1.476, 5.218], [-6.262, 1.476, 5.218], [-12.545, 4.299, 7.193], [-2.079, 3.051, 7.246], [-6.259, 3.035, 7.252], [-10.402, 2.93, 7.313], [-16.635, 4.466, 7.31], [-8.385, 4.487, 7.362], [-14.659, 2.827, 7.365], [-4.177, 4.561, 7.413], [-12.709, 5.641, 9.316], [-6.41, 1.581, 9.345], [-1.963, 1.657, 9.375], [-4.168, 0.388, 9.494], [-0.054, 5.841, 9.531], [-14.552, 1.463, 9.56], [-10.718, 1.453, 9.598], [-8.254, 5.694, 9.668], [-12.639, 3.129, 10.706], [-1.54, 3.712, 10.852], [-6.567, 3.598, 10.907], [-4.086, 4.441, 11.29], [-10.502, 0.337, 11.852], [-12.279, 0.267, 12.766], [-9.657, 4.721, 12.848], [-4.067, 4.716, 13.0], [-9.619, 1.74, 12.905], [-12.37, 3.192, 12.9], [-6.841, 3.189, 13.052], [-1.279, 3.236, 13.049], [-15.112, 1.73, 13.015], [-15.075, 4.696, 12.958], [-6.799, 0.291, 13.118], [-4.021, 1.742, 13.11], [-1.235, 0.263, 13.074], [-13.958, 0.265, 13.872], [-0.101, 1.75, 13.952], [-5.762, 1.751, 14.032], [-0.051, 4.7, 13.874], [-8.705, 3.278, 13.907], [-14.049, 3.207, 13.949], [-8.519, 0.245, 14.016], [-2.945, 0.274, 13.987], [-11.469, 4.669, 14.165], [-5.919, 4.689, 14.249], [-11.467, 1.752, 14.192], [-3.019, 3.209, 14.096], [-7.855, 4.665, 15.444], [-16.055, 3.251, 15.294], [-7.825, 1.747, 15.461], [-16.055, 0.237, 15.292], [-13.445, 4.701, 15.41], [-13.446, 1.726, 15.412], [-2.262, 1.736, 15.466], [-10.341, 0.261, 15.396], [-4.816, 0.272, 15.384], [-2.261, 4.711, 15.497], [-10.359, 3.209, 15.362], [-4.822, 3.204, 15.383], [-9.663, 1.755, 16.775], [-9.689, 4.661, 16.773], [-12.276, 3.21, 16.536], [-15.331, 1.741, 16.699], [-12.282, 0.264, 16.534], [-15.319, 4.694, 16.715], [-1.129, 3.189, 16.636], [-4.144, 1.751, 16.767], [-1.146, 0.302, 16.638], [-4.14, 4.684, 16.773], [-6.69, 3.24, 16.6], [-6.701, 0.219, 16.6], [-8.531, 0.25, 17.85], [-8.49, 3.218, 17.911], [-11.626, 1.736, 18.021], [-14.116, 0.266, 17.823], [-11.637, 4.683, 18.01], [-14.113, 3.212, 17.814], [-0.497, 1.741, 18.124], [-2.996, 0.271, 17.872], [-0.517, 4.708, 18.078], [-2.968, 3.219, 17.892], [-6.062, 1.719, 18.05], [-6.019, 4.704, 18.116], [-10.445, 3.219, 19.134], [-10.443, 0.243, 19.134], [-13.462, 4.68, 19.295], [-16.02, 3.235, 19.127], [-13.46, 1.746, 19.3], [-16.005, 0.26, 19.146], [-2.342, 4.715, 19.352], [-4.891, 3.181, 19.171], [-2.346, 1.73, 19.364], [-4.869, 0.301, 19.203], [-7.872, 4.727, 19.352], [-7.888, 1.691, 19.352], [-9.794, 1.731, 20.597], [-9.762, 4.672, 20.617], [-12.275, 3.206, 20.433], [-15.391, 1.772, 20.594], [-12.284, 0.255, 20.388], [-15.369, 4.681, 20.602], [-1.171, 3.229, 20.445], [-4.234, 1.766, 20.703], [-1.142, 0.274, 20.464], [-4.284, 4.678, 20.628], [-6.748, 3.198, 20.424], [-6.695, 0.272, 20.502], [-11.629, 4.721, 21.887], [-11.636, 1.684, 21.893], [-14.185, 0.277, 21.651], [-0.476, 4.698, 21.907], [-14.16, 3.226, 21.752], [-0.484, 1.763, 21.9], [-3.095, 0.229, 21.74], [-6.082, 4.639, 21.934], [-3.07, 3.275, 21.759], [-6.058, 1.775, 21.958], [-8.623, 0.265, 21.757], [-8.635, 3.176, 21.788]]}, "structure_relaxed_in_r2scan": {"lattice_angstrom": [[0.0, 5.904, 0.0], [-16.698, 0.0, 0.0], [3.607, -1.88, 40.676]], "species": ["N", "N", "N", "N", "N", "N", "N", "N", "N", "N", "N", "N", "Ta", "Ta", "Ta", "Ta", "Ta", "Ta", "Ta", "Ta", "Ta", "Ta", "Ta", "N", "N", "N", "N", "N", "N", "N", "N", "N", "N", "N", "N", "Ta", "Ta", "In", "P", "P", "In", "In", "In", "In", "In", "P", "P", "In", "P", "P", "In", "P", "P", "In", "P", "In", "In", "P", "In", "In", "P", "P", "In", "P", "P", "In", "In", "In", "In", "In", "In", "P", "P", "P", "P", "In", "In", "In", "In", "P", "P", "P", "P", "In", "In", "In", "In", "P", "P", "P", "P", "In", "In", "In", "In", "P", "P", "P", "P", "In", "In", "In", "In", "P", "P", "P", "P", "In", "In", "In", "In", "P", "P", "P", "P", "P", "In", "In", "In", "P", "P", "In", "P", "In", "P", "P", "In", "In", "P", "P", "In", "In", "In", "In", "P", "Ta", "N", "N", "N", "N", "N", "N", "N", "N", "N", "N", "N", "N", "Ta", "Ta", "Ta", "Ta", "Ta", "Ta", "Ta", "Ta", "Ta", "Ta", "Ta", "Ta", "N", "N", "N", "N", "N", "N", "N", "N", "N", "N", "N", "N", "Ta", "Ta", "Ta", "Ta", "Ta", "Ta", "Ta", "Ta", "Ta", "Ta", "Ta", "Ta", "N", "N", "N", "N", "N", "N", "N", "N", "N", "N", "N", "N", "Ta", "Ta", "Ta", "Ta", "Ta", "Ta", "Ta", "Ta", "Ta", "Ta", "Ta", "Ta", "N", "N", "N", "N", "N", "N", "N", "N", "N", "N", "N", "N", "Ta", "Ta", "Ta", "Ta", "Ta", "Ta", "Ta", "Ta", "Ta", "Ta", "Ta", "Ta"], "cartesian_positions_angstrom": [[-14.405, 5.171, -17.629], [-3.251, 5.217, -17.694], [-6.385, 3.698, -17.518], [-0.668, 0.759, -17.713], [-3.245, 2.211, -17.7], [-0.626, 3.725, -17.67], [-11.845, 3.575, -17.398], [-11.842, 0.81, -17.388], [-8.846, 2.221, -17.608], [-14.343, 2.151, -17.634], [-6.404, 0.773, -17.521], [-8.843, 5.164, -17.572], [-13.783, 3.656, -16.313], [-5.214, 5.204, -16.468], [-5.204, 2.243, -16.434], [-13.887, 0.711, -16.134], [-2.388, 3.699, -16.461], [-10.778, 5.156, -16.402], [-16.349, 2.192, -16.44], [-2.619, 0.754, -16.181], [-8.223, 0.744, -16.12], [-8.042, 3.738, -16.086], [-11.146, 2.168, -15.91], [-9.862, 3.605, -15.198], [-9.907, 0.786, -15.176], [-1.542, 2.238, -15.333], [-1.61, 5.171, -15.24], [-12.86, 2.169, -15.013], [-15.559, 0.742, -15.081], [-15.428, 3.62, -15.05], [-6.969, 5.206, -15.074], [-4.274, 0.755, -15.086], [-4.195, 3.752, -15.26], [-12.734, 5.136, -15.136], [-6.98, 2.252, -15.041], [-16.544, 5.086, -14.482], [-6.015, 0.781, -14.119], [-14.189, 2.933, -13.238], [-12.548, 4.816, -13.447], [-4.136, 3.579, -13.544], [-10.159, 3.897, -13.007], [-1.59, 2.981, -13.169], [-6.702, 3.652, -12.684], [-16.628, 5.626, -11.664], [-4.044, 5.614, -11.732], [-6.37, 1.106, -11.632], [-10.372, 1.797, -11.485], [-8.666, 5.747, -11.496], [-14.754, 1.545, -11.288], [-2.02, 1.205, -11.407], [-12.501, 0.425, -11.379], [-4.16, 4.291, -9.514], [-12.494, 4.575, -9.444], [-6.297, 2.885, -9.467], [-0.036, 4.412, -9.4], [-2.055, 2.801, -9.398], [-14.583, 3.092, -9.282], [-8.325, 4.444, -9.303], [-10.434, 3.044, -9.292], [-4.184, 5.816, -7.386], [-6.229, 1.463, -7.34], [-14.614, 1.491, -7.295], [-0.013, 5.905, -7.323], [-10.438, 1.487, -7.286], [-2.118, 1.427, -7.271], [-12.526, 5.934, -7.284], [-8.33, 0.036, -7.266], [-10.436, 2.952, -5.218], [-6.262, 2.952, -5.218], [-2.087, 2.952, -5.218], [-14.611, 2.952, -5.218], [-12.524, 4.428, -5.218], [-8.349, 4.428, -5.218], [-4.174, 4.428, -5.218], [0.0, 4.428, -5.218], [-8.349, 0.0, -3.131], [-4.174, 0.0, -3.131], [0.0, 0.0, -3.131], [-12.524, 0.0, -3.131], [-10.436, 1.476, -3.131], [-6.262, 1.476, -3.131], [-2.087, 1.476, -3.131], [-14.611, 1.476, -3.131], [-6.262, 2.952, -1.044], [-2.087, 2.952, -1.044], [-14.611, 2.952, -1.044], [-10.436, 2.952, -1.044], [-8.349, 4.428, -1.044], [-4.174, 4.428, -1.044], [0.0, 4.428, -1.044], [-12.524, 4.428, -1.044], [-4.174, 0.0, 1.044], [0.0, 0.0, 1.044], [-12.524, 0.0, 1.044], [-8.349, 0.0, 1.044], [-6.262, 1.476, 1.044], [-2.087, 1.476, 1.044], [-14.611, 1.476, 1.044], [-10.436, 1.476, 1.044], [-2.087, 2.952, 3.131], [-14.611, 2.952, 3.131], [-10.436, 2.952, 3.131], [-6.262, 2.952, 3.131], [-4.174, 4.428, 3.131], [0.0, 4.428, 3.131], [-12.524, 4.428, 3.131], [-8.349, 4.428, 3.131], [0.0, 0.0, 5.218], [-12.524, 0.0, 5.218], [-8.349, 0.0, 5.218], [-4.174, 0.0, 5.218], [-2.087, 1.476, 5.218], [-14.611, 1.476, 5.218], [-10.436, 1.476, 5.218], [-6.262, 1.476, 5.218], [-12.548, 4.27, 7.174], [-2.086, 3.068, 7.243], [-6.235, 3.043, 7.249], [-10.404, 2.904, 7.325], [-16.631, 4.477, 7.32], [-8.382, 4.46, 7.315], [-14.67, 2.805, 7.391], [-4.178, 4.597, 7.435], [-12.641, 5.622, 9.293], [-6.434, 1.652, 9.368], [-1.972, 1.67, 9.37], [-4.198, 0.448, 9.547], [-0.073, 5.829, 9.574], [-14.51, 1.428, 9.592], [-10.574, 1.321, 9.579], [-8.228, 5.712, 9.579], [-12.7, 3.136, 10.763], [-1.679, 3.767, 10.808], [-6.699, 3.678, 10.916], [-4.215, 4.462, 11.278], [-10.625, 0.411, 11.909], [-12.4, 0.342, 12.772], [-9.748, 4.782, 12.895], [-4.16, 4.784, 12.992], [-9.761, 1.808, 12.987], [-12.42, 3.27, 12.961], [-6.983, 3.259, 13.07], [-1.369, 3.316, 13.026], [-15.206, 1.814, 13.02], [-15.154, 4.759, 12.954], [-6.955, 0.395, 13.081], [-4.117, 1.826, 13.012], [-1.361, 0.338, 13.066], [-14.003, 0.347, 13.918], [-0.177, 1.808, 13.906], [-5.794, 1.796, 13.917], [-0.109, 4.788, 13.849], [-8.773, 3.341, 13.969], [-14.095, 3.277, 13.95], [-8.61, 0.326, 14.051], [-3.039, 0.351, 13.982], [-11.514, 4.776, 14.181], [-6.05, 4.789, 14.29], [-11.552, 1.778, 14.248], [-3.07, 3.282, 14.028], [-8.001, 4.733, 15.484], [-16.306, 3.327, 15.256], [-8.007, 1.828, 15.513], [-16.218, 0.331, 15.251], [-13.628, 4.751, 15.421], [-13.635, 1.831, 15.444], [-2.431, 1.82, 15.45], [-10.456, 0.31, 15.431], [-4.965, 0.392, 15.312], [-2.474, 4.774, 15.451], [-10.506, 3.28, 15.382], [-4.994, 3.243, 15.299], [-9.886, 1.809, 16.832], [-9.928, 4.729, 16.852], [-12.439, 3.306, 16.591], [-15.576, 1.843, 16.669], [-12.497, 0.349, 16.544], [-15.558, 4.779, 16.696], [-1.346, 3.286, 16.616], [-4.366, 1.824, 16.768], [-1.336, 0.34, 16.611], [-4.371, 4.773, 16.739], [-6.851, 3.3, 16.617], [-6.87, 0.314, 16.584], [-8.703, 0.326, 17.877], [-8.72, 3.281, 17.912], [-11.87, 1.793, 18.06], [-14.381, 0.347, 17.814], [-11.858, 4.784, 18.068], [-14.38, 3.285, 17.8], [-0.759, 1.822, 18.102], [-3.192, 0.343, 17.825], [-0.738, 4.772, 18.084], [-3.192, 3.309, 17.834], [-6.278, 1.804, 18.081], [-6.289, 4.769, 18.108], [-10.7, 3.272, 19.177], [-10.654, 0.333, 19.223], [-13.7, 4.739, 19.316], [-16.23, 3.296, 19.13], [-13.686, 1.814, 19.308], [-16.234, 0.354, 19.112], [-2.615, 4.789, 19.33], [-5.112, 3.279, 19.174], [-2.615, 1.821, 19.328], [-5.112, 0.348, 19.178], [-8.118, 4.792, 19.394], [-8.127, 1.789, 19.398], [-10.039, 1.822, 20.685], [-10.032, 4.717, 20.657], [-12.542, 3.274, 20.524], [-15.745, 1.841, 20.597], [-12.522, 0.31, 20.496], [-15.713, 4.782, 20.568], [-1.449, 3.316, 20.404], [-4.557, 1.826, 20.695], [-1.449, 0.348, 20.414], [-4.544, 4.763, 20.662], [-6.939, 3.279, 20.454], [-6.926, 0.34, 20.476], [-11.877, 4.779, 21.993], [-11.893, 1.751, 21.985], [-14.518, 0.372, 21.554], [-0.829, 4.788, 21.885], [-14.522, 3.323, 21.616], [-0.847, 1.837, 21.853], [-3.381, 0.334, 21.731], [-6.383, 4.737, 21.954], [-3.336, 3.307, 21.722], [-6.384, 1.829, 21.984], [-8.866, 0.302, 21.723], [-8.909, 3.264, 21.842]]}}, {"contact_face": "(100)", "contact_strains_percent": [0.7, -5.1], "area_angstrom2": 73.9, "formula": "In39N48P40Ta44", "electron_barrier_eV": 0.45, "hole_barrier_eV": 0.88, "interface_energy_J_per_m2": 0.63, "rough_electron_barriers_at_the_semiconductors_upper_and_lower_faces_from_the_field_in_its_middle_eV": [0.2, 0.7], "k_mesh": [4, 2, 1], "largest_force_eV_per_angstrom": 0.097, "relaxation_settled": true, "thickest_mixed_layer_angstrom": 0.0, "contact_atoms": 92, "contact_atoms_over_3.6_angstrom_from_the_semiconductors": 61, "structure_from_the_learned_potential": {"lattice_angstrom": [[0.0, 5.904, 0.0], [-12.523, 0.0, 0.0], [0.693, -1.631, 41.899]], "species": ["N", "N", "N", "N", "N", "N", "N", "N", "Ta", "Ta", "Ta", "Ta", "Ta", "Ta", "Ta", "Ta", "N", "Ta", "Ta", "N", "Ta", "N", "N", "N", "Ta", "N", "N", "N", "Ta", "Ta", "P", "In", "In", "In", "P", "P", "In", "P", "P", "P", "In", "In", "P", "P", "P", "In", "In", "In", "In", "In", "In", "P", "P", "P", "In", "In", "In", "P", "P", "P", "In", "In", "In", "P", "P", "P", "In", "In", "In", "P", "P", "P", "In", "In", "In", "P", "P", "P", "In", "In", "In", "P", "P", "P", "In", "P", "P", "P", "In", "In", "In", "In", "P", "In", "P", "P", "P", "In", "P", "P", "In", "In", "In", "P", "In", "In", "P", "P", "Ta", "P", "Ta", "N", "N", "N", "Ta", "Ta", "N", "N", "N", "N", "Ta", "Ta", "N", "Ta", "Ta", "Ta", "Ta", "Ta", "Ta", "Ta", "Ta", "N", "N", "N", "N", "N", "N", "N", "N", "N", "N", "N", "N", "N", "N", "N", "N", "Ta", "Ta", "Ta", "Ta", "Ta", "Ta", "Ta", "Ta", "N", "N", "N", "N", "N", "N", "N", "N", "Ta", "Ta", "Ta", "Ta", "Ta", "Ta", "Ta", "Ta"], "cartesian_positions_angstrom": [[-7.293, 2.031, -16.652], [-1.028, 2.033, -16.677], [-1.044, 5.046, -16.637], [-7.26, 5.044, -16.615], [-10.42, 2.08, -16.561], [-4.156, 4.965, -16.663], [-4.15, 2.078, -16.647], [-10.425, 4.967, -16.615], [-5.669, 0.553, -16.387], [-5.729, 3.556, -16.361], [-2.641, 0.545, -16.401], [-11.942, 0.525, -16.344], [-8.903, 0.521, -16.339], [-2.577, 3.564, -16.368], [-8.846, 3.566, -16.316], [-12.002, 3.561, -16.318], [-5.822, 0.593, -14.373], [-0.848, 4.95, -14.353], [-4.164, 4.977, -14.38], [-2.496, 0.591, -14.387], [-7.476, 4.956, -14.342], [-8.667, 0.768, -14.314], [-12.184, 0.775, -14.329], [-5.788, 3.54, -14.226], [-10.408, 2.054, -14.228], [-8.759, 3.385, -14.155], [-2.53, 3.543, -14.237], [-12.091, 3.374, -14.17], [-7.021, 2.044, -13.63], [-1.298, 2.039, -13.638], [-10.424, 1.35, -11.682], [-4.164, 5.891, -11.637], [-8.344, 5.64, -11.582], [0.02, 5.643, -11.591], [-6.358, 1.578, -11.372], [-1.967, 1.575, -11.377], [-10.429, 2.808, -9.559], [-4.166, 4.522, -9.399], [-8.402, 4.395, -9.356], [-12.454, 4.395, -9.363], [-6.257, 3.059, -9.307], [-2.077, 3.057, -9.315], [-10.432, 1.498, -7.339], [-6.269, 1.472, -7.3], [-2.069, 1.475, -7.302], [-8.379, 5.908, -7.303], [-12.487, 5.907, -7.306], [-4.169, 0.028, -7.283], [-10.436, 2.952, -5.218], [-6.262, 2.952, -5.218], [-2.087, 2.952, -5.218], [0.0, 4.428, -5.218], [-8.349, 4.428, -5.218], [-4.174, 4.428, -5.218], [-8.349, 0.0, -3.131], [-4.174, 0.0, -3.131], [0.0, 0.0, -3.131], [-10.436, 1.476, -3.131], [-6.262, 1.476, -3.131], [-2.087, 1.476, -3.131], [-6.262, 2.952, -1.044], [-2.087, 2.952, -1.044], [-10.436, 2.952, -1.044], [-8.349, 4.428, -1.044], [-4.174, 4.428, -1.044], [0.0, 4.428, -1.044], [-4.174, 0.0, 1.044], [0.0, 0.0, 1.044], [-8.349, 0.0, 1.044], [-6.262, 1.476, 1.044], [-2.087, 1.476, 1.044], [-10.436, 1.476, 1.044], [-2.087, 2.952, 3.131], [-10.436, 2.952, 3.131], [-6.262, 2.952, 3.131], [-4.174, 4.428, 3.131], [0.0, 4.428, 3.131], [-8.349, 4.428, 3.131], [0.0, 0.0, 5.218], [-8.349, 0.0, 5.218], [-4.174, 0.0, 5.218], [-2.087, 1.476, 5.218], [-10.436, 1.476, 5.218], [-6.262, 1.476, 5.218], [-6.259, 2.956, 7.29], [-8.36, 4.408, 7.293], [-0.014, 4.414, 7.291], [-4.168, 4.419, 7.305], [-10.457, 2.943, 7.313], [-2.092, 2.928, 7.325], [-8.384, 0.041, 9.316], [-4.15, 0.008, 9.37], [-6.261, 1.45, 9.365], [-0.024, 5.876, 9.368], [-10.474, 1.474, 9.427], [-2.082, 1.49, 9.462], [-8.398, 4.418, 11.362], [-6.287, 3.001, 11.372], [-4.188, 4.416, 11.446], [-0.007, 4.351, 11.422], [-10.441, 2.894, 11.565], [-2.127, 2.899, 11.632], [-12.444, 5.936, 13.375], [-6.434, 1.678, 13.542], [-8.335, 5.472, 13.622], [-4.208, 5.619, 13.683], [-2.139, 1.441, 13.729], [-10.334, 1.569, 13.762], [-8.127, 1.869, 15.496], [-0.76, 4.837, 15.526], [-5.177, 1.888, 15.642], [-6.616, 3.265, 16.322], [-3.648, 3.294, 16.276], [-9.545, 3.312, 16.326], [-2.149, 1.891, 16.36], [-11.025, 1.923, 16.406], [-0.278, 3.412, 16.321], [-6.615, 0.568, 16.432], [-9.523, 0.518, 16.433], [-3.641, 0.522, 16.4], [-8.192, 4.844, 16.482], [-4.972, 4.854, 16.466], [-0.366, 0.356, 16.406], [-0.303, 3.318, 18.371], [-3.481, 3.417, 18.433], [-9.755, 3.392, 18.47], [-0.342, 0.482, 18.408], [-6.581, 3.415, 18.486], [-9.73, 0.401, 18.501], [-6.618, 0.384, 18.525], [-3.425, 0.378, 18.484], [-1.851, 4.829, 18.688], [-11.324, 4.871, 18.721], [-1.923, 1.93, 18.688], [-11.275, 1.88, 18.731], [-8.181, 4.826, 18.764], [-5.034, 4.879, 18.744], [-5.022, 1.877, 18.779], [-8.165, 1.918, 18.802], [-9.674, 0.413, 20.762], [-6.656, 0.446, 20.759], [-3.391, 0.415, 20.718], [-0.4, 0.434, 20.71], [-9.794, 3.389, 20.726], [-6.532, 3.365, 20.736], [-3.517, 3.397, 20.686], [-0.273, 3.368, 20.701], [-8.175, 1.954, 21.014], [-5.009, 1.855, 20.99], [-1.894, 1.962, 20.998], [-11.302, 1.844, 21.028], [-8.144, 4.798, 21.043], [-5.046, 4.914, 21.014], [-1.883, 4.796, 20.957], [-11.307, 4.902, 20.982], [-8.237, 4.852, 23.3], [-4.966, 4.866, 23.242], [-1.958, 4.861, 23.217], [-11.217, 4.859, 23.28], [-8.102, 1.908, 23.333], [-5.106, 1.892, 23.287], [-1.826, 1.9, 23.257], [-11.345, 1.904, 23.307], [-6.616, 0.373, 23.029], [-3.461, 0.488, 22.998], [-0.321, 0.377, 23.004], [-9.721, 0.487, 23.01], [-6.59, 3.437, 23.005], [-3.472, 3.314, 22.966], [-0.325, 3.438, 22.981], [-9.731, 3.32, 23.011]]}, "structure_relaxed_in_r2scan": {"lattice_angstrom": [[0.0, 5.904, 0.0], [-12.523, 0.0, 0.0], [0.88, -1.536, 42.11]], "species": ["N", "N", "N", "N", "N", "N", "N", "N", "Ta", "Ta", "Ta", "Ta", "Ta", "Ta", "Ta", "Ta", "N", "Ta", "Ta", "N", "Ta", "N", "N", "N", "Ta", "N", "N", "N", "Ta", "Ta", "P", "In", "In", "In", "P", "P", "In", "P", "P", "P", "In", "In", "P", "P", "P", "In", "In", "In", "In", "In", "In", "P", "P", "P", "In", "In", "In", "P", "P", "P", "In", "In", "In", "P", "P", "P", "In", "In", "In", "P", "P", "P", "In", "In", "In", "P", "P", "P", "In", "In", "In", "P", "P", "P", "In", "P", "P", "P", "In", "In", "In", "In", "P", "In", "P", "P", "P", "In", "P", "P", "In", "In", "In", "P", "In", "In", "P", "P", "Ta", "P", "Ta", "N", "N", "N", "Ta", "Ta", "N", "N", "N", "N", "Ta", "Ta", "N", "Ta", "Ta", "Ta", "Ta", "Ta", "Ta", "Ta", "Ta", "N", "N", "N", "N", "N", "N", "N", "N", "N", "N", "N", "N", "N", "N", "N", "N", "Ta", "Ta", "Ta", "Ta", "Ta", "Ta", "Ta", "Ta", "N", "N", "N", "N", "N", "N", "N", "N", "Ta", "Ta", "Ta", "Ta", "Ta", "Ta", "Ta", "Ta"], "cartesian_positions_angstrom": [[-7.325, 1.967, -16.699], [-1.062, 1.968, -16.741], [-1.115, 4.918, -16.742], [-7.27, 4.916, -16.695], [-10.459, 1.962, -16.695], [-4.179, 4.885, -16.793], [-4.186, 1.975, -16.726], [-10.455, 4.904, -16.746], [-5.666, 0.453, -16.417], [-5.702, 3.473, -16.388], [-2.709, 0.454, -16.426], [-11.985, 0.448, -16.414], [-8.928, 0.45, -16.392], [-2.668, 3.469, -16.395], [-8.935, 3.452, -16.355], [-11.982, 3.459, -16.378], [-5.898, 0.485, -14.399], [-0.747, 4.897, -14.381], [-4.188, 4.974, -14.448], [-2.48, 0.493, -14.419], [-7.639, 4.896, -14.354], [-8.738, 0.68, -14.311], [-12.172, 0.691, -14.351], [-5.902, 3.456, -14.358], [-10.434, 1.944, -14.259], [-8.779, 3.282, -14.186], [-2.479, 3.448, -14.381], [-12.131, 3.273, -14.233], [-7.069, 1.957, -13.618], [-1.286, 1.959, -13.628], [-10.444, 1.269, -11.694], [-4.175, 5.737, -11.676], [-8.279, 5.598, -11.571], [-0.08, 5.577, -11.598], [-6.322, 1.576, -11.394], [-2.024, 1.573, -11.4], [-10.442, 2.791, -9.606], [-4.172, 4.499, -9.38], [-8.412, 4.38, -9.35], [-12.464, 4.386, -9.358], [-6.266, 3.049, -9.301], [-2.08, 3.044, -9.305], [-10.438, 1.51, -7.351], [-6.276, 1.468, -7.294], [-2.072, 1.468, -7.294], [-8.389, 5.91, -7.31], [-12.485, 5.908, -7.312], [-4.174, 0.027, -7.289], [-10.436, 2.952, -5.218], [-6.262, 2.952, -5.218], [-2.087, 2.952, -5.218], [0.0, 4.428, -5.218], [-8.349, 4.428, -5.218], [-4.174, 4.428, -5.218], [-8.349, 0.0, -3.131], [-4.174, 0.0, -3.131], [0.0, 0.0, -3.131], [-10.436, 1.476, -3.131], [-6.262, 1.476, -3.131], [-2.087, 1.476, -3.131], [-6.262, 2.952, -1.044], [-2.087, 2.952, -1.044], [-10.436, 2.952, -1.044], [-8.349, 4.428, -1.044], [-4.174, 4.428, -1.044], [0.0, 4.428, -1.044], [-4.174, 0.0, 1.044], [0.0, 0.0, 1.044], [-8.349, 0.0, 1.044], [-6.262, 1.476, 1.044], [-2.087, 1.476, 1.044], [-10.436, 1.476, 1.044], [-2.087, 2.952, 3.131], [-10.436, 2.952, 3.131], [-6.262, 2.952, 3.131], [-4.174, 4.428, 3.131], [0.0, 4.428, 3.131], [-8.349, 4.428, 3.131], [0.0, 0.0, 5.218], [-8.349, 0.0, 5.218], [-4.174, 0.0, 5.218], [-2.087, 1.476, 5.218], [-10.436, 1.476, 5.218], [-6.262, 1.476, 5.218], [-6.256, 2.963, 7.288], [-8.36, 4.415, 7.299], [-0.002, 4.416, 7.292], [-4.158, 4.422, 7.305], [-10.447, 2.935, 7.327], [-2.08, 2.928, 7.33], [-8.384, 0.038, 9.336], [-4.131, 0.025, 9.361], [-6.257, 1.45, 9.352], [0.0, 5.873, 9.372], [-10.462, 1.488, 9.462], [-2.058, 1.494, 9.471], [-8.373, 4.419, 11.383], [-6.267, 2.998, 11.353], [-4.166, 4.413, 11.414], [0.015, 4.36, 11.431], [-10.412, 2.89, 11.637], [-2.108, 2.9, 11.649], [-12.423, 5.966, 13.383], [-6.377, 1.666, 13.541], [-8.265, 5.424, 13.67], [-4.193, 5.502, 13.69], [-2.193, 1.436, 13.759], [-10.271, 1.55, 13.859], [-7.978, 1.903, 15.528], [-0.728, 4.786, 15.479], [-5.059, 1.915, 15.616], [-6.486, 3.281, 16.306], [-3.587, 3.256, 16.401], [-9.349, 3.251, 16.452], [-2.007, 1.916, 16.372], [-10.977, 1.938, 16.47], [-0.134, 3.413, 16.297], [-6.483, 0.586, 16.397], [-9.327, 0.577, 16.528], [-3.558, 0.572, 16.474], [-8.031, 4.859, 16.528], [-4.839, 4.882, 16.485], [-0.387, 0.296, 16.404], [-0.122, 3.312, 18.372], [-3.305, 3.413, 18.481], [-9.597, 3.382, 18.52], [-0.112, 0.453, 18.388], [-6.422, 3.438, 18.482], [-9.618, 0.426, 18.533], [-6.418, 0.378, 18.518], [-3.32, 0.409, 18.523], [-1.724, 4.849, 18.758], [-11.153, 4.845, 18.806], [-1.727, 1.887, 18.673], [-11.115, 1.906, 18.843], [-8.022, 4.861, 18.84], [-4.87, 4.846, 18.891], [-4.872, 1.912, 18.843], [-8.014, 1.906, 18.865], [-9.594, 0.424, 20.827], [-6.432, 0.417, 20.772], [-3.291, 0.434, 20.768], [-0.189, 0.424, 20.704], [-9.59, 3.378, 20.804], [-6.435, 3.391, 20.748], [-3.283, 3.371, 20.745], [-0.189, 3.368, 20.695], [-7.957, 1.906, 21.091], [-4.916, 1.909, 21.079], [-1.683, 1.898, 21.098], [-11.204, 1.895, 21.141], [-7.966, 4.851, 21.14], [-4.896, 4.852, 21.125], [-1.699, 4.852, 21.061], [-11.202, 4.843, 21.1], [-8.003, 4.855, 23.476], [-4.902, 4.851, 23.428], [-1.758, 4.853, 23.36], [-11.111, 4.862, 23.422], [-8.006, 1.906, 23.507], [-4.89, 1.899, 23.425], [-1.761, 1.906, 23.333], [-11.116, 1.908, 23.44], [-6.461, 0.434, 23.142], [-3.327, 0.418, 23.067], [-0.174, 0.432, 23.121], [-9.545, 0.437, 23.082], [-6.451, 3.364, 23.104], [-3.337, 3.374, 23.02], [-0.177, 3.393, 23.093], [-9.553, 3.378, 23.09]]}}, {"contact_face": "(111)", "contact_strains_percent": [6.9, 0.2], "area_angstrom2": 98.6, "formula": "In46N66P43Ta55", "electron_barrier_eV": 0.66, "hole_barrier_eV": 0.68, "interface_energy_J_per_m2": 0.78, "rough_electron_barriers_at_the_semiconductors_upper_and_lower_faces_from_the_field_in_its_middle_eV": [0.91, 0.4], "k_mesh": [4, 2, 1], "largest_force_eV_per_angstrom": 0.134, "relaxation_settled": true, "thickest_mixed_layer_angstrom": 0.0, "contact_atoms": 121, "contact_atoms_over_3.6_angstrom_from_the_semiconductors": 96, "structure_from_the_learned_potential": {"lattice_angstrom": [[8.349, 0.0, 0.0], [0.0, 11.807, 0.0], [-2.928, 0.316, 37.953]], "species": ["N", "N", "N", "N", "N", "N", "N", "N", "N", "N", "N", "Ta", "Ta", "Ta", "Ta", "Ta", "Ta", "Ta", "Ta", "Ta", "Ta", "Ta", "N", "N", "N", "N", "N", "N", "N", "N", "N", "N", "N", "P", "In", "In", "In", "In", "P", "P", "P", "In", "In", "P", "In", "P", "In", "In", "P", "In", "In", "P", "P", "In", "In", "In", "In", "P", "P", "P", "P", "In", "In", "In", "In", "P", "P", "P", "P", "In", "In", "In", "In", "P", "P", "P", "P", "In", "In", "In", "In", "P", "P", "P", "P", "In", "In", "In", "In", "P", "P", "P", "P", "In", "In", "In", "In", "P", "P", "P", "P", "P", "In", "P", "In", "In", "In", "P", "P", "In", "P", "P", "In", "In", "P", "In", "P", "In", "In", "In", "P", "P", "N", "N", "N", "N", "N", "N", "N", "N", "N", "N", "N", "Ta", "Ta", "Ta", "Ta", "Ta", "Ta", "Ta", "Ta", "Ta", "Ta", "Ta", "N", "N", "N", "N", "N", "N", "N", "N", "N", "N", "N", "Ta", "Ta", "Ta", "Ta", "Ta", "Ta", "Ta", "Ta", "Ta", "Ta", "Ta", "N", "N", "N", "N", "N", "N", "N", "N", "N", "N", "N", "Ta", "Ta", "Ta", "Ta", "Ta", "Ta", "Ta", "Ta", "Ta", "Ta", "Ta", "N", "N", "N", "N", "N", "N", "N", "N", "N", "N", "N", "Ta", "Ta", "Ta", "Ta", "Ta", "Ta", "Ta", "Ta", "Ta", "Ta", "Ta"], "cartesian_positions_angstrom": [[3.657, 9.168, -15.292], [6.567, 10.038, -15.314], [5.963, 6.948, -15.303], [1.41, 11.345, -15.259], [2.019, 2.579, -15.372], [7.502, 1.612, -15.236], [0.486, 7.987, -15.35], [2.863, 5.696, -15.289], [4.299, 0.36, -15.301], [8.045, 4.618, -15.341], [5.034, 3.792, -15.272], [4.079, 7.281, -14.183], [1.046, 6.148, -14.182], [1.806, 9.442, -14.094], [6.361, 5.087, -14.01], [0.296, 2.95, -13.819], [7.168, 8.398, -13.888], [7.89, 11.542, -14.082], [5.62, 1.913, -14.134], [4.859, 10.476, -13.824], [2.59, 0.822, -13.825], [3.369, 4.073, -13.79], [5.351, 8.689, -13.123], [3.061, 10.848, -13.072], [8.367, 9.74, -13.112], [0.803, 1.196, -13.051], [6.86, 3.361, -13.101], [3.791, 2.257, -13.078], [1.527, 4.374, -13.104], [7.588, 6.528, -13.102], [6.095, 11.862, -12.996], [2.251, 7.616, -13.042], [4.582, 5.488, -13.004], [2.169, 7.374, -11.342], [4.595, 6.363, -10.927], [7.99, 6.567, -10.928], [6.257, 0.271, -10.813], [2.123, 9.307, -9.649], [8.151, 10.467, -9.586], [4.44, 10.451, -9.559], [8.234, 4.447, -9.441], [6.276, 2.746, -9.454], [6.287, 8.631, -9.405], [4.27, 4.365, -9.344], [2.051, 3.265, -9.049], [2.086, 7.531, -7.483], [4.252, 11.745, -7.353], [8.298, 11.724, -7.362], [2.087, 1.4, -7.35], [0.042, 5.942, -7.277], [4.125, 5.954, -7.258], [6.286, 1.469, -7.229], [6.263, 7.328, -7.23], [2.087, 2.952, -5.218], [2.087, 8.855, -5.218], [6.262, 2.952, -5.218], [6.262, 8.855, -5.218], [0.0, 10.331, -5.218], [0.0, 4.428, -5.218], [4.174, 10.331, -5.218], [4.174, 4.428, -5.218], [4.174, 5.904, -3.131], [4.174, 0.0, -3.131], [0.0, 5.904, -3.131], [0.0, 0.0, -3.131], [2.087, 1.476, -3.131], [2.087, 7.38, -3.131], [6.262, 1.476, -3.131], [6.262, 7.38, -3.131], [6.262, 8.855, -1.044], [6.262, 2.952, -1.044], [2.087, 8.855, -1.044], [2.087, 2.952, -1.044], [4.174, 4.428, -1.044], [4.174, 10.331, -1.044], [0.0, 4.428, -1.044], [0.0, 10.331, -1.044], [0.0, 0.0, 1.044], [0.0, 5.904, 1.044], [4.174, 0.0, 1.044], [4.174, 5.904, 1.044], [6.262, 7.38, 1.044], [6.262, 1.476, 1.044], [2.087, 7.38, 1.044], [2.087, 1.476, 1.044], [2.087, 2.952, 3.131], [2.087, 8.855, 3.131], [6.262, 2.952, 3.131], [6.262, 8.855, 3.131], [0.0, 10.331, 3.131], [0.0, 4.428, 3.131], [4.174, 10.331, 3.131], [4.174, 4.428, 3.131], [4.174, 5.904, 5.218], [4.174, 0.0, 5.218], [0.0, 5.904, 5.218], [0.0, 0.0, 5.218], [2.087, 1.476, 5.218], [2.087, 7.38, 5.218], [6.262, 1.476, 5.218], [6.262, 7.38, 5.218], [4.181, 10.252, 7.221], [6.258, 3.047, 7.267], [8.319, 10.353, 7.269], [6.288, 8.83, 7.27], [2.034, 8.85, 7.32], [2.091, 2.913, 7.335], [4.141, 4.506, 7.394], [0.035, 4.485, 7.419], [4.008, 6.33, 9.288], [2.127, 1.058, 9.254], [6.201, 1.515, 9.289], [4.342, 11.499, 9.457], [0.157, 6.127, 9.483], [6.299, 7.479, 9.466], [8.204, 11.621, 9.542], [2.025, 7.812, 9.614], [6.344, 9.731, 10.759], [6.063, 3.265, 11.076], [2.259, 2.721, 11.035], [3.88, 4.678, 11.273], [0.139, 4.156, 11.334], [3.544, 5.16, 12.909], [7.085, 9.424, 12.919], [0.358, 4.211, 13.06], [6.348, 6.212, 13.048], [1.029, 7.399, 13.042], [1.745, 10.595, 13.032], [4.084, 8.443, 13.134], [4.787, 11.693, 13.064], [2.605, 2.036, 13.145], [5.784, 3.024, 13.258], [7.962, 0.944, 13.236], [8.179, 10.75, 13.862], [7.499, 7.556, 13.773], [2.924, 0.105, 13.815], [2.228, 8.71, 13.819], [6.005, 1.102, 13.93], [5.305, 9.861, 14.161], [4.538, 6.695, 13.956], [0.755, 2.292, 14.051], [6.919, 4.512, 14.196], [1.702, 5.639, 14.115], [3.927, 3.448, 14.243], [8.167, 6.104, 15.21], [5.936, 7.995, 15.269], [0.668, 9.343, 15.331], [2.889, 7.252, 15.328], [2.039, 3.803, 15.329], [6.752, 11.468, 15.325], [3.499, 10.358, 15.259], [1.582, 0.805, 15.437], [4.525, 1.633, 15.382], [5.193, 4.988, 15.411], [7.57, 2.873, 15.493], [8.051, 1.108, 16.653], [4.893, -0.226, 16.488], [1.922, 10.743, 16.614], [0.397, 4.43, 16.544], [5.663, 3.122, 16.586], [2.824, 2.265, 16.614], [1.077, 7.342, 16.477], [6.508, 6.371, 16.619], [3.311, 5.316, 16.398], [7.064, 9.586, 16.381], [4.213, 8.659, 16.545], [-0.008, 10.947, 17.656], [5.544, 10.034, 17.889], [2.325, 8.763, 17.714], [0.947, 2.587, 17.794], [6.127, 1.234, 17.73], [3.223, 0.446, 17.782], [1.762, 5.739, 17.891], [6.947, 4.496, 17.823], [4.044, 3.807, 17.865], [7.77, 8.005, 17.756], [4.564, 6.75, 17.641], [7.407, 2.684, 18.939], [4.469, 1.881, 19.038], [1.306, 0.608, 18.9], [8.172, 6.078, 18.852], [5.289, 5.204, 19.067], [2.229, 3.852, 19.061], [0.714, 9.427, 19.037], [5.894, 8.132, 18.91], [3.016, 7.198, 19.117], [6.81, 11.478, 19.117], [3.593, 10.339, 18.84], [8.089, 1.183, 20.321], [4.856, -0.067, 20.109], [2.036, 10.854, 20.294], [0.385, 4.323, 20.205], [5.729, 3.357, 20.227], [2.584, 1.958, 20.143], [1.062, 7.509, 20.083], [6.632, 6.624, 20.26], [3.42, 5.318, 20.253], [7.182, 9.52, 20.177], [4.271, 8.773, 20.258], [6.932, 4.777, 21.437], [3.825, 3.471, 21.415], [1.036, 2.583, 21.517], [7.841, 7.931, 21.572], [4.736, 6.802, 21.384], [1.701, 5.926, 21.484], [0.097, 11.09, 21.376], [5.561, 10.192, 21.502], [2.359, 8.906, 21.379], [6.163, 1.444, 21.368], [3.29, 0.463, 21.553]]}, "structure_relaxed_in_r2scan": {"lattice_angstrom": [[8.349, 0.0, 0.0], [0.0, 11.807, 0.0], [-2.827, 0.51, 37.975]], "species": ["N", "N", "N", "N", "N", "N", "N", "N", "N", "N", "N", "Ta", "Ta", "Ta", "Ta", "Ta", "Ta", "Ta", "Ta", "Ta", "Ta", "Ta", "N", "N", "N", "N", "N", "N", "N", "N", "N", "N", "N", "P", "In", "In", "In", "In", "P", "P", "P", "In", "In", "P", "In", "P", "In", "In", "P", "In", "In", "P", "P", "In", "In", "In", "In", "P", "P", "P", "P", "In", "In", "In", "In", "P", "P", "P", "P", "In", "In", "In", "In", "P", "P", "P", "P", "In", "In", "In", "In", "P", "P", "P", "P", "In", "In", "In", "In", "P", "P", "P", "P", "In", "In", "In", "In", "P", "P", "P", "P", "P", "In", "P", "In", "In", "In", "P", "P", "In", "P", "P", "In", "In", "P", "In", "P", "In", "In", "In", "P", "P", "N", "N", "N", "N", "N", "N", "N", "N", "N", "N", "N", "Ta", "Ta", "Ta", "Ta", "Ta", "Ta", "Ta", "Ta", "Ta", "Ta", "Ta", "N", "N", "N", "N", "N", "N", "N", "N", "N", "N", "N", "Ta", "Ta", "Ta", "Ta", "Ta", "Ta", "Ta", "Ta", "Ta", "Ta", "Ta", "N", "N", "N", "N", "N", "N", "N", "N", "N", "N", "N", "Ta", "Ta", "Ta", "Ta", "Ta", "Ta", "Ta", "Ta", "Ta", "Ta", "Ta", "N", "N", "N", "N", "N", "N", "N", "N", "N", "N", "N", "Ta", "Ta", "Ta", "Ta", "Ta", "Ta", "Ta", "Ta", "Ta", "Ta", "Ta"], "cartesian_positions_angstrom": [[3.616, 9.174, -15.282], [6.436, 9.898, -15.303], [5.683, 6.765, -15.374], [1.358, 11.302, -15.218], [1.952, 2.574, -15.35], [7.469, 1.628, -15.255], [0.255, 7.796, -15.323], [2.757, 5.636, -15.308], [4.196, 0.291, -15.288], [7.908, 4.66, -15.351], [4.971, 3.825, -15.191], [3.875, 7.223, -14.246], [0.984, 6.132, -14.175], [1.677, 9.357, -14.142], [6.328, 4.984, -13.882], [0.263, 2.827, -13.821], [7.147, 8.404, -13.862], [7.752, 11.517, -14.138], [5.518, 1.839, -14.167], [4.801, 10.341, -13.78], [2.558, 0.684, -13.755], [3.299, 3.953, -13.782], [5.259, 8.573, -13.099], [3.009, 10.757, -13.022], [8.276, 9.673, -13.021], [0.764, 1.151, -13.023], [6.84, 3.325, -13.045], [3.684, 2.187, -13.024], [1.447, 4.337, -13.158], [7.487, 6.448, -13.053], [6.002, 11.79, -12.994], [2.159, 7.544, -12.998], [4.481, 5.434, -13.017], [2.084, 7.362, -11.283], [4.451, 6.302, -10.968], [7.928, 6.528, -10.892], [6.236, 0.267, -10.841], [2.101, 9.376, -9.7], [8.125, 10.506, -9.596], [4.444, 10.454, -9.571], [8.209, 4.423, -9.424], [6.27, 2.716, -9.467], [6.305, 8.648, -9.417], [4.284, 4.36, -9.323], [2.054, 3.252, -9.091], [2.076, 7.554, -7.513], [4.254, 11.744, -7.347], [8.284, 11.739, -7.349], [2.087, 1.406, -7.359], [0.045, 5.943, -7.272], [4.11, 5.963, -7.253], [6.271, 1.476, -7.228], [6.257, 7.333, -7.243], [2.087, 2.952, -5.218], [2.087, 8.855, -5.218], [6.262, 2.952, -5.218], [6.262, 8.855, -5.218], [0.0, 10.331, -5.218], [0.0, 4.428, -5.218], [4.174, 10.331, -5.218], [4.174, 4.428, -5.218], [4.174, 5.904, -3.131], [4.174, 0.0, -3.131], [0.0, 5.904, -3.131], [0.0, 0.0, -3.131], [2.087, 1.476, -3.131], [2.087, 7.38, -3.131], [6.262, 1.476, -3.131], [6.262, 7.38, -3.131], [6.262, 8.855, -1.044], [6.262, 2.952, -1.044], [2.087, 8.855, -1.044], [2.087, 2.952, -1.044], [4.174, 4.428, -1.044], [4.174, 10.331, -1.044], [0.0, 4.428, -1.044], [0.0, 10.331, -1.044], [0.0, 0.0, 1.044], [0.0, 5.904, 1.044], [4.174, 0.0, 1.044], [4.174, 5.904, 1.044], [6.262, 7.38, 1.044], [6.262, 1.476, 1.044], [2.087, 7.38, 1.044], [2.087, 1.476, 1.044], [2.087, 2.952, 3.131], [2.087, 8.855, 3.131], [6.262, 2.952, 3.131], [6.262, 8.855, 3.131], [0.0, 10.331, 3.131], [0.0, 4.428, 3.131], [4.174, 10.331, 3.131], [4.174, 4.428, 3.131], [4.174, 5.904, 5.218], [4.174, 0.0, 5.218], [0.0, 5.904, 5.218], [0.0, 0.0, 5.218], [2.087, 1.476, 5.218], [2.087, 7.38, 5.218], [6.262, 1.476, 5.218], [6.262, 7.38, 5.218], [4.189, 10.259, 7.219], [6.26, 3.041, 7.276], [8.32, 10.358, 7.266], [6.296, 8.826, 7.284], [2.04, 8.86, 7.325], [2.098, 2.921, 7.331], [4.146, 4.514, 7.399], [0.04, 4.485, 7.423], [4.023, 6.357, 9.286], [2.132, 1.065, 9.257], [6.185, 1.545, 9.33], [4.344, 11.516, 9.456], [0.183, 6.154, 9.48], [6.316, 7.493, 9.489], [8.193, 11.667, 9.512], [2.045, 7.844, 9.63], [6.326, 9.775, 10.751], [6.066, 3.354, 11.076], [2.231, 2.762, 11.014], [3.854, 4.687, 11.259], [0.13, 4.187, 11.361], [3.512, 5.217, 12.894], [7.066, 9.492, 12.923], [0.319, 4.287, 13.112], [6.306, 6.263, 13.033], [1.0, 7.484, 13.071], [1.722, 10.691, 13.087], [4.064, 8.548, 13.133], [4.749, 11.77, 13.045], [2.566, 2.118, 13.157], [5.784, 3.095, 13.272], [7.949, 1.016, 13.234], [8.141, 10.81, 13.898], [7.424, 7.615, 13.748], [2.909, 0.179, 13.849], [2.218, 8.777, 13.813], [5.965, 1.176, 13.916], [5.339, 9.982, 14.189], [4.432, 6.756, 13.947], [0.722, 2.359, 14.02], [6.881, 4.616, 14.244], [1.748, 5.72, 14.102], [3.919, 3.497, 14.295], [8.188, 6.207, 15.192], [5.934, 8.052, 15.268], [0.618, 9.449, 15.334], [2.885, 7.412, 15.347], [1.999, 3.916, 15.374], [6.761, 11.58, 15.338], [3.478, 10.462, 15.279], [1.532, 0.911, 15.428], [4.487, 1.646, 15.334], [5.15, 5.138, 15.409], [7.534, 2.954, 15.501], [8.07, 1.207, 16.746], [4.914, -0.134, 16.462], [1.893, 10.908, 16.672], [0.312, 4.54, 16.601], [5.576, 3.197, 16.585], [2.834, 2.324, 16.597], [1.046, 7.441, 16.454], [6.498, 6.432, 16.626], [3.269, 5.484, 16.384], [7.036, 9.67, 16.402], [4.201, 8.789, 16.576], [-0.033, 10.994, 17.706], [5.567, 10.243, 17.921], [2.276, 8.9, 17.686], [0.961, 2.704, 17.811], [6.114, 1.333, 17.736], [3.262, 0.53, 17.807], [1.699, 5.849, 17.872], [6.874, 4.567, 17.837], [3.966, 3.877, 17.88], [7.75, 8.076, 17.768], [4.561, 6.861, 17.688], [7.387, 2.779, 18.933], [4.485, 1.95, 19.062], [1.343, 0.73, 18.91], [8.127, 6.167, 18.873], [5.29, 5.291, 19.106], [2.235, 3.916, 19.123], [0.75, 9.454, 19.118], [5.858, 8.317, 18.836], [2.926, 7.285, 19.118], [6.807, 11.636, 19.182], [3.596, 10.424, 18.862], [8.202, 1.419, 20.345], [4.878, -0.009, 20.19], [2.046, 11.004, 20.302], [0.338, 4.394, 20.196], [5.688, 3.434, 20.266], [2.624, 2.031, 20.178], [0.97, 7.575, 20.17], [6.557, 6.826, 20.279], [3.397, 5.429, 20.211], [7.156, 9.709, 20.176], [4.276, 8.885, 20.262], [6.911, 4.943, 21.404], [3.779, 3.658, 21.452], [1.105, 2.745, 21.585], [7.733, 8.13, 21.614], [4.579, 6.945, 21.279], [1.619, 5.918, 21.388], [0.112, 11.299, 21.368], [5.579, 10.227, 21.629], [2.345, 9.045, 21.301], [6.267, 1.556, 21.355], [3.323, 0.557, 21.645]]}}, {"contact_face": "(110)", "contact_strains_percent": [-5.1, -5.1], "area_angstrom2": 49.3, "formula": "In26N33P26Ta27", "electron_barrier_eV": -0.18, "hole_barrier_eV": 1.52, "interface_energy_J_per_m2": 0.41, "rough_electron_barriers_at_the_semiconductors_upper_and_lower_faces_from_the_field_in_its_middle_eV": [-0.1, -0.26], "k_mesh": [4, 4, 1], "largest_force_eV_per_angstrom": 0.106, "relaxation_settled": true, "thickest_mixed_layer_angstrom": 0.0, "contact_atoms": 60, "contact_atoms_over_3.6_angstrom_from_the_semiconductors": 45, "structure_from_the_learned_potential": {"lattice_angstrom": [[4.174, 5.904, 0.0], [-4.174, 5.904, 0.0], [2.026, -0.235, 40.887]], "species": ["N", "N", "N", "Ta", "N", "Ta", "Ta", "Ta", "N", "N", "N", "Ta", "N", "In", "P", "P", "In", "P", "P", "In", "In", "In", "P", "P", "In", "In", "In", "P", "P", "In", "In", "P", "P", "In", "In", "P", "P", "In", "In", "P", "P", "In", "In", "P", "P", "In", "In", "P", "P", "In", "In", "P", "P", "In", "In", "P", "P", "In", "P", "In", "P", "In", "In", "P", "P", "N", "Ta", "Ta", "N", "N", "N", "N", "Ta", "Ta", "N", "Ta", "Ta", "N", "N", "N", "Ta", "Ta", "Ta", "Ta", "N", "N", "N", "N", "Ta", "Ta", "Ta", "Ta", "N", "N", "N", "N", "Ta", "Ta", "Ta", "Ta", "N", "N", "N", "N", "Ta", "Ta", "Ta", "Ta", "N", "N", "N", "N"], "cartesian_positions_angstrom": [[2.072, 3.33, -15.252], [2.181, 6.269, -15.366], [-2.031, 3.301, -15.229], [0.129, 6.399, -15.18], [-2.118, 6.291, -15.326], [0.011, 3.534, -14.824], [4.138, 5.972, -14.789], [-2.026, 7.775, -13.949], [0.034, 1.784, -13.873], [0.016, 7.856, -13.803], [-0.038, 4.953, -13.579], [1.337, 9.091, -13.439], [0.303, 10.726, -13.25], [0.067, 5.887, -11.546], [2.077, 7.519, -11.502], [-2.024, 7.371, -11.421], [0.004, 0.144, -11.344], [0.032, 4.406, -9.46], [-0.014, 10.348, -9.378], [2.084, 8.884, -9.348], [-2.063, 8.848, -9.343], [0.012, 5.879, -7.325], [2.084, 7.379, -7.308], [-2.073, 7.355, -7.295], [4.171, 5.915, -7.274], [-2.087, 8.855, -5.218], [-2.087, 2.952, -5.218], [0.0, 10.331, -5.218], [0.0, 4.428, -5.218], [-4.174, 5.904, -3.131], [0.0, 5.904, -3.131], [-2.087, 7.38, -3.131], [2.087, 7.38, -3.131], [-2.087, 8.855, -1.044], [-2.087, 2.952, -1.044], [0.0, 10.331, -1.044], [0.0, 4.428, -1.044], [-4.174, 5.904, 1.044], [0.0, 5.904, 1.044], [-2.087, 7.38, 1.044], [2.087, 7.38, 1.044], [-2.087, 8.855, 3.131], [-2.087, 2.952, 3.131], [0.0, 10.331, 3.131], [0.0, 4.428, 3.131], [-4.174, 5.904, 5.218], [0.0, 5.904, 5.218], [-2.087, 7.38, 5.218], [2.087, 7.38, 5.218], [2.081, 8.861, 7.282], [-2.093, 8.86, 7.28], [-0.006, 10.328, 7.319], [-0.004, 4.424, 7.32], [-0.007, 11.814, 9.372], [-0.016, 5.91, 9.375], [2.077, 7.37, 9.397], [-2.097, 7.374, 9.381], [-2.103, 3.022, 11.377], [-0.036, 10.319, 11.492], [-2.103, 8.832, 11.448], [0.006, 4.417, 11.499], [-0.064, 0.034, 13.505], [0.031, 5.937, 13.512], [-2.101, 7.291, 13.496], [2.076, 7.658, 13.637], [2.075, 4.568, 14.581], [2.076, 2.902, 15.453], [2.076, 6.268, 15.566], [4.055, 5.947, 15.986], [0.091, 5.95, 15.983], [-0.173, 8.901, 16.042], [0.146, 2.996, 16.046], [0.056, 10.382, 17.271], [-0.085, 4.483, 17.263], [2.075, 7.376, 17.409], [-0.039, 7.454, 17.516], [0.014, 1.546, 17.512], [-2.099, 7.44, 17.421], [2.071, 4.457, 17.675], [-2.099, 4.458, 17.674], [2.077, 8.746, 19.098], [-2.099, 6.044, 19.173], [-2.099, 8.792, 19.138], [2.076, 6.0, 19.189], [-0.012, 5.871, 19.01], [-0.012, 9.01, 19.156], [-0.01, 11.783, 19.009], [-0.012, 3.096, 19.16], [-0.006, 10.55, 20.771], [-0.017, 1.488, 20.639], [-0.016, 4.637, 20.777], [-0.008, 7.398, 20.623], [-2.101, 7.506, 20.975], [2.075, 4.434, 20.726], [2.074, 7.475, 20.996], [-2.098, 4.404, 20.686], [2.077, 5.853, 22.459], [2.075, 9.028, 22.57], [-2.1, 5.885, 22.407], [-2.103, 9.048, 22.54], [-0.012, 3.037, 22.23], [-0.012, 6.081, 22.428], [-0.013, 8.939, 22.207], [-0.009, 11.972, 22.471], [-0.02, 7.594, 24.0], [0.007, 10.35, 24.066], [0.022, 1.709, 24.05], [-0.055, 4.503, 24.047], [-2.118, 4.625, 24.205], [-2.088, 7.449, 23.97], [2.066, 4.541, 24.263], [2.097, 7.451, 23.988]]}, "structure_relaxed_in_r2scan": {"lattice_angstrom": [[4.174, 5.904, 0.0], [-4.174, 5.904, 0.0], [2.023, -0.029, 40.887]], "species": ["N", "N", "N", "Ta", "N", "Ta", "Ta", "Ta", "N", "N", "N", "Ta", "N", "In", "P", "P", "In", "P", "P", "In", "In", "In", "P", "P", "In", "In", "In", "P", "P", "In", "In", "P", "P", "In", "In", "P", "P", "In", "In", "P", "P", "In", "In", "P", "P", "In", "In", "P", "P", "In", "In", "P", "P", "In", "In", "P", "P", "In", "P", "In", "P", "In", "In", "P", "P", "N", "Ta", "Ta", "N", "N", "N", "N", "Ta", "Ta", "N", "Ta", "Ta", "N", "N", "N", "Ta", "Ta", "Ta", "Ta", "N", "N", "N", "N", "Ta", "Ta", "Ta", "Ta", "N", "N", "N", "N", "Ta", "Ta", "Ta", "Ta", "N", "N", "N", "N", "Ta", "Ta", "Ta", "Ta", "N", "N", "N", "N"], "cartesian_positions_angstrom": [[2.089, 3.335, -15.197], [2.23, 6.294, -15.354], [-2.078, 3.286, -15.217], [0.267, 6.41, -15.23], [-2.079, 6.343, -15.295], [-0.02, 3.531, -14.831], [4.203, 5.943, -14.803], [-2.063, 7.8, -13.892], [0.056, 1.762, -13.863], [-0.009, 7.825, -13.828], [-0.005, 4.971, -13.618], [1.325, 9.067, -13.444], [0.306, 10.71, -13.248], [0.068, 5.849, -11.59], [2.052, 7.513, -11.499], [-2.018, 7.345, -11.376], [-0.013, 0.147, -11.406], [0.016, 4.391, -9.462], [-0.02, 10.361, -9.392], [2.061, 8.87, -9.355], [-2.064, 8.851, -9.337], [0.006, 5.866, -7.347], [2.076, 7.376, -7.298], [-2.075, 7.357, -7.286], [4.17, 5.908, -7.296], [-2.087, 8.855, -5.218], [-2.087, 2.952, -5.218], [0.0, 10.331, -5.218], [0.0, 4.428, -5.218], [-4.174, 5.904, -3.131], [0.0, 5.904, -3.131], [-2.087, 7.38, -3.131], [2.087, 7.38, -3.131], [-2.087, 8.855, -1.044], [-2.087, 2.952, -1.044], [0.0, 10.331, -1.044], [0.0, 4.428, -1.044], [-4.174, 5.904, 1.044], [0.0, 5.904, 1.044], [-2.087, 7.38, 1.044], [2.087, 7.38, 1.044], [-2.087, 8.855, 3.131], [-2.087, 2.952, 3.131], [0.0, 10.331, 3.131], [0.0, 4.428, 3.131], [-4.174, 5.904, 5.218], [0.0, 5.904, 5.218], [-2.087, 7.38, 5.218], [2.087, 7.38, 5.218], [2.087, 8.85, 7.319], [-2.087, 8.847, 7.306], [-0.004, 10.333, 7.305], [0.004, 4.429, 7.304], [-0.011, 11.805, 9.397], [0.012, 5.902, 9.395], [2.088, 7.4, 9.427], [-2.087, 7.361, 9.374], [-2.087, 3.019, 11.499], [-0.032, 10.321, 11.482], [-2.086, 8.796, 11.486], [0.034, 4.415, 11.478], [-0.222, 0.08, 13.489], [0.228, 5.983, 13.482], [-2.085, 7.224, 13.498], [2.089, 7.736, 13.74], [2.083, 4.662, 14.445], [2.086, 3.013, 15.326], [2.086, 6.238, 15.905], [4.143, 6.058, 15.971], [0.027, 6.059, 15.967], [-0.174, 9.036, 15.966], [0.172, 3.129, 15.967], [0.137, 10.465, 17.192], [-0.148, 4.565, 17.183], [2.087, 7.703, 17.282], [-0.048, 7.579, 17.427], [0.046, 1.673, 17.427], [-2.088, 7.642, 17.311], [2.085, 4.716, 17.458], [-2.09, 4.665, 17.611], [2.086, 8.892, 18.984], [-2.088, 6.287, 19.078], [-2.093, 8.962, 19.034], [2.089, 6.233, 19.01], [-0.002, 6.026, 18.909], [-0.003, 9.183, 19.093], [0.002, 11.933, 18.928], [-0.002, 3.273, 19.092], [-0.001, 10.806, 20.737], [-0.004, 1.674, 20.65], [0.01, 4.91, 20.711], [-0.002, 7.573, 20.636], [-2.088, 7.794, 20.896], [2.092, 4.706, 20.623], [2.085, 7.703, 20.88], [-2.083, 4.648, 20.613], [2.081, 6.094, 22.415], [2.096, 9.305, 22.512], [-2.099, 6.12, 22.362], [-2.091, 9.313, 22.507], [-0.002, 3.287, 22.207], [-0.008, 6.26, 22.473], [0.007, 9.168, 22.224], [-0.006, 12.156, 22.508], [-0.028, 7.857, 24.032], [0.021, 10.533, 24.097], [0.045, 1.998, 23.998], [-0.052, 4.696, 24.072], [-2.1, 4.884, 24.166], [-2.074, 7.731, 24.004], [2.069, 4.803, 24.27], [2.095, 7.668, 24.007]]}}], "notes_on_the_results": {"notes": ["at this strain the contact's ideal crystal is unstable, and distorts in the cell as it does in the bulk; the interface energy is rough, since a thin film needn't distort just as that bulk does, and each 0.03 eV an atom between them is worth about 0.3 J/m², or 39% of the interface energy", "at electron barriers under 0.09 eV the Fermi level is inside r²SCAN's own conduction band, whose electrons may hold the barrier up", "the search could add or remove atoms at the chemical potentials given, as if from a reservoir, and the interface energy includes what that gained; had the two crystals been their only source, with pure elements left over, the same cells would give 1.59 J/m², or less if those elements reacted in turn"]}, "run_times": ["structure search with the learned potential PET-MAD, 5 runs (112 to 232 atoms): 736 to 1,356 s each on 16 vCPUs (AMD EPYC).", "r²SCAN relaxation in our DFT code, 4 runs (112 to 232 atoms): 323 to 1,133 s each on 16 vCPUs (AMD EPYC, Intel Xeon).", "r²SCAN single point in our DFT code (232 atoms): 203 s on 60 vCPUs (AMD EPYC).", "r²SCAN single point in our DFT code, 3 runs (112 to 210 atoms): 87 to 197 s each on 16 vCPUs (AMD EPYC).", "r²SCAN single points of the bulk references in our DFT code (2 atoms): 4 s on 16 vCPUs (AMD EPYC).", "relaxation of the strained bulk contact with the learned potential PET-MAD, 4 runs (2 atoms): 11 to 15 s each on 4 vCPUs (AMD EPYC).", "relaxations of a shaken bulk supercell with the learned potential PET-MAD, 4 runs (48 to 96 atoms): 51 to 63 s each on 16 vCPUs (AMD EPYC, Intel Xeon).", "r²SCAN relaxation of a bulk supercell of the contact in our DFT code, 4 runs (48 to 96 atoms): 99 to 292 s each on 16 vCPUs (AMD EPYC).", "r²SCAN single point of a bulk supercell of the contact in our DFT code, 8 runs (48 to 96 atoms): 38 to 656 s each on 16 vCPUs (AMD EPYC, Intel Xeon)."]}